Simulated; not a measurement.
{"formula": "La2CuSbS5", "space_group": "Ima2", "property": "Raman spectrum", "method": {"name": "harmonic modes at Γ, from force constants, Born charges and Raman tensors by perturbation theory in r²SCAN, with Placzek's formula for a powder's areas at 532 nm and 300 K, off resonance", "program": "The DFT code, with our own scripts for the modes, their symmetries and their areas", "known_error": "In our tests on 40 insulators, half of 110 measured Raman lines were met within 1.4%, and nine in ten within 7%; the line of largest area was the one that is measured strongest in 8 of 10 crystals (whose spectra we took from memory), and no efficiency was set against a measured one."}, "notes": ["Strongest means of largest area. Widths aren't calculated, and a narrow line may stand taller.", "Only a few kinds of bond are examined in naming a mode's motion, so it may also stretch others.", "Copper's filled 3d levels lie too high in r²SCAN, which often makes the gap far too narrow, so the electrons' response may be several times too large.", "Stability away from Γ wasn't calculated.", "The values leave out spin–orbit coupling.", "The remaining notes are on the crystal's structure and ground state.", "r²SCAN puts Cu's and Ag's filled d levels too high, so such a compound's gap is typically 0.6 to 1.1 eV too narrow, and can close."], "caution": "Some of these results are doubtful; see the notes after them.", "values": {"lines_allowed_by_symmetry": 51, "strongest_line_cm-1": 332, "strongest_line_percent_of_area": 16, "strongest_line_efficiency_1e-9_per_cm_per_sr": 6000, "total_efficiency_1e-9_per_cm_per_sr": 37000, "lines": [{"frequency_cm-1": 22, "symmetry": "B1", "area_percent_of_strongest": null, "kinetic_energy_and_motion": "La 51%, S 35%"}, {"frequency_cm-1": 45, "symmetry": "B1", "area_percent_of_strongest": null, "kinetic_energy_and_motion": "Cu 61%, S 20%"}, {"frequency_cm-1": 52, "symmetry": "B2", "area_percent_of_strongest": 21, "kinetic_energy_and_motion": "Cu 81%"}, {"frequency_cm-1": 52, "symmetry": "A2", "area_percent_of_strongest": 2, "kinetic_energy_and_motion": "S 81%"}, {"frequency_cm-1": 58, "symmetry": "A1", "area_percent_of_strongest": 68, "kinetic_energy_and_motion": "Sb 74%"}, {"frequency_cm-1": 61, "symmetry": "B2", "area_percent_of_strongest": 6, "kinetic_energy_and_motion": "La 89%"}, {"frequency_cm-1": 72, "symmetry": "A2", "area_percent_of_strongest": 20, "kinetic_energy_and_motion": "Sb 41%, La 28%, Cu 19%"}, {"frequency_cm-1": 76, "symmetry": "B1", "area_percent_of_strongest": 1, "kinetic_energy_and_motion": "La 74%"}, {"frequency_cm-1": 77, "symmetry": "A1", "area_percent_of_strongest": 7, "kinetic_energy_and_motion": "La 88%"}, {"frequency_cm-1": 79, "symmetry": "B2", "area_percent_of_strongest": 5, "kinetic_energy_and_motion": "La 80%"}, {"frequency_cm-1": 83, "symmetry": "A2", "area_percent_of_strongest": 6, "kinetic_energy_and_motion": "La 43%, Cu 29%, S 22%"}, {"frequency_cm-1": 89, "symmetry": "A2", "area_percent_of_strongest": 4, "kinetic_energy_and_motion": "La 81%"}, {"frequency_cm-1": 97, "symmetry": "A1", "area_percent_of_strongest": 33, "kinetic_energy_and_motion": "Cu 49%, La 33%"}, {"frequency_cm-1": 101, "symmetry": "B2", "area_percent_of_strongest": 4, "kinetic_energy_and_motion": "La 34%, Sb 28%, S 21%"}, {"frequency_cm-1": 102, "symmetry": "B1", "area_percent_of_strongest": 2, "kinetic_energy_and_motion": "Cu 31%, La 31%, S 23%"}, {"frequency_cm-1": 110, "symmetry": "A1", "area_percent_of_strongest": 17, "kinetic_energy_and_motion": "La 62%, Sb 29%"}, {"frequency_cm-1": 124, "symmetry": "B2", "area_percent_of_strongest": 8, "kinetic_energy_and_motion": "La 52%, S 37%"}, {"frequency_cm-1": 125, "symmetry": "A1", "area_percent_of_strongest": 10, "kinetic_energy_and_motion": "Sb 41%, La 31%, Cu 17%"}, {"frequency_cm-1": 127, "symmetry": "B2", "area_percent_of_strongest": 2, "kinetic_energy_and_motion": "Sb 51%, Cu 30%"}, {"frequency_cm-1": 131, "symmetry": "A2", "area_percent_of_strongest": 4, "kinetic_energy_and_motion": "Sb 36%, Cu 29%, La 24%"}, {"frequency_cm-1": 131, "symmetry": "B1", "area_percent_of_strongest": 2, "kinetic_energy_and_motion": "Cu 31%, S 30%, La 29%"}, {"frequency_cm-1": 142, "symmetry": "B2", "area_percent_of_strongest": 11, "kinetic_energy_and_motion": "La 47%, S 41%"}, {"frequency_cm-1": 144, "symmetry": "A1", "area_percent_of_strongest": 28, "kinetic_energy_and_motion": "S 80%"}, {"frequency_cm-1": 145, "symmetry": "B1", "area_percent_of_strongest": 3, "kinetic_energy_and_motion": "S 48%, La 28%, Sb 16%"}, {"frequency_cm-1": 149, "symmetry": "B2", "area_percent_of_strongest": 2, "kinetic_energy_and_motion": "Sb 28%, Cu 27%, S 27%"}, {"frequency_cm-1": 152, "symmetry": "B1", "area_percent_of_strongest": 6, "kinetic_energy_and_motion": "S 82%"}, {"frequency_cm-1": 160, "symmetry": "A2", "area_percent_of_strongest": 9, "kinetic_energy_and_motion": "S 95%"}, {"frequency_cm-1": 168, "symmetry": "A1", "area_percent_of_strongest": 7, "kinetic_energy_and_motion": "S 88%"}, {"frequency_cm-1": 178, "symmetry": "B2", "area_percent_of_strongest": 3, "kinetic_energy_and_motion": "S 76%"}, {"frequency_cm-1": 178, "symmetry": "B1", "area_percent_of_strongest": 2, "kinetic_energy_and_motion": "S 84%"}, {"frequency_cm-1": 181, "symmetry": "A1", "area_percent_of_strongest": 3, "kinetic_energy_and_motion": "S 89%"}, {"frequency_cm-1": 183, "symmetry": "B2", "area_percent_of_strongest": "<1", "kinetic_energy_and_motion": "S 93%"}, {"frequency_cm-1": 185, "symmetry": "A2", "area_percent_of_strongest": 5, "kinetic_energy_and_motion": "S 89%"}, {"frequency_cm-1": 187, "symmetry": "B1", "area_percent_of_strongest": 1, "kinetic_energy_and_motion": "S 86%"}, {"frequency_cm-1": 208, "symmetry": "B1", "area_percent_of_strongest": 11, "kinetic_energy_and_motion": "S 95%"}, {"frequency_cm-1": 212, "symmetry": "A2", "area_percent_of_strongest": 13, "kinetic_energy_and_motion": "S 97%"}, {"frequency_cm-1": 213, "symmetry": "A1", "area_percent_of_strongest": 7, "kinetic_energy_and_motion": "S 93%"}, {"frequency_cm-1": 235, "symmetry": "A2", "area_percent_of_strongest": 8, "kinetic_energy_and_motion": "S 99%"}, {"frequency_cm-1": 238, "symmetry": "A1", "area_percent_of_strongest": 3, "kinetic_energy_and_motion": "S 98%"}, {"frequency_cm-1": 238, "symmetry": "B2", "area_percent_of_strongest": 2, "kinetic_energy_and_motion": "S 98%"}, {"frequency_cm-1": 251, "symmetry": "B2", "area_percent_of_strongest": "<1", "kinetic_energy_and_motion": "S 97%"}, {"frequency_cm-1": 290, "symmetry": "B2", "area_percent_of_strongest": 16, "kinetic_energy_and_motion": "S 88%"}, {"frequency_cm-1": 298, "symmetry": "A1", "area_percent_of_strongest": 32, "kinetic_energy_and_motion": "S 94%; stretches Cu–S"}, {"frequency_cm-1": 298, "symmetry": "B1", "area_percent_of_strongest": 16, "kinetic_energy_and_motion": "S 89%"}, {"frequency_cm-1": 299, "symmetry": "A2", "area_percent_of_strongest": 16, "kinetic_energy_and_motion": "S 91%; stretches Cu–S"}, {"frequency_cm-1": 330, "symmetry": "B2", "area_percent_of_strongest": 6, "kinetic_energy_and_motion": "S 88%"}, {"frequency_cm-1": 331, "symmetry": "B1", "area_percent_of_strongest": 30, "kinetic_energy_and_motion": "S 77%, Cu 22%; stretches Cu–S"}, {"frequency_cm-1": 332, "symmetry": "A1", "area_percent_of_strongest": 100, "kinetic_energy_and_motion": "S 92%"}, {"frequency_cm-1": 339, "symmetry": "A2", "area_percent_of_strongest": 14, "kinetic_energy_and_motion": "S 96%; stretches Cu–S"}, {"frequency_cm-1": 346, "symmetry": "B2", "area_percent_of_strongest": 11, "kinetic_energy_and_motion": "S 82%, Cu 17%; stretches Cu–S"}, {"frequency_cm-1": 348, "symmetry": "A1", "area_percent_of_strongest": 25, "kinetic_energy_and_motion": "S 97%; stretches Cu–S"}], "optical_modes_by_where_symmetry_allows_them": {"Raman": "11A2", "Raman and infrared": "13A1 + 12B1 + 15B2"}, "mean_electronic_permittivity": 9.72}, "structure": {"cell": {"a": 13.302, "b": 7.603, "c": 7.71}, "sites": [["La", "4a", 0, 0, 0], ["La", "4b", 0.25, 0.1372, 0.387], ["Cu", "4a", 0, 0, 0.5357], ["Sb", "4b", 0.25, 0.6766, 0.2217], ["S", "4b", 0.25, 0.5111, 0.4994], ["S", "8c", 0.1019, 0.6574, 0.8327], ["S", "8c", 0.1044, 0.1815, 0.6717]], "relaxed_in": "r²SCAN", "starting_structure": "a calculated one from the Materials Project"}, "ground_state": {"method": "r²SCAN", "program": "dft", "energy_above_hull_meV_per_atom": 2, "magnetic_order": "none"}, "notes_on_the_results": {"notes": ["Its lines under 50 cm⁻¹ aren't counted among the strongest, in the shares or in the efficiencies. They lie close to the laser's own line, and their areas go nearly as the inverse square of an unsure frequency. As calculated, and in percent of the strongest line above 50 cm⁻¹, those areas are 7 at 22 and 43 at 45 cm⁻¹.", "The line at 58 cm⁻¹ is 68% as strong as the strongest, so the calculation's error could make them change places.", "A spectrum might not resolve the strongest and the line at 331.1 cm⁻¹. As one line, they would have an efficiency of 7750 × 10⁻⁹ per cm and steradian, but only vibrations that symmetry makes equal count as one line here.", "In the vibration at 332 cm⁻¹, with the largest move of an atom taken as 0.1 Å, the first-order changes of length include −0.01 to +0.06 Å for Cu–S (2.22 to 2.39 Å long, and changing most at 2.39), −0.11 to −0.01 Å for Sb–S (2.48 to 2.93 Å long, and changing most at 2.48), −0.02 to +0.09 Å for La–S (2.90 to 3.33 Å long, and changing most at 3.19) and −0.01 to +0.02 Å for La–Sb (3.51 to 4.18 Å long, and changing most at 3.51).", "For the three strongest lines above 50 cm⁻¹, the sites with at least 15% of the kinetic energy are: S1 (50%) and S2 (39%) in the A1 line at 332 cm⁻¹; Sb (74%) in the A1 line at 58 cm⁻¹; Cu (49%) and La2 (32%) in the A1 line at 97 cm⁻¹. An element's sites are numbered in the structure's order.", "With a least direct gap of only 1.84 eV in r²SCAN, the Raman strengths are rough, and in our test a gap of 1.2 eV gave ZnO the wrong strongest line. They grow fast as a gap narrows, so any error in the gap shows in them, and a laser of 2.33 eV that is near the real gap, or above it, gives other strengths, by resonance.", "The polar mode at 22 cm⁻¹ is so soft that a small error in the forces would move it far.", "Polar modes are given at their transverse frequencies, with only the Raman area that is scattered within about 15 cm⁻¹ of those. Their longitudinal and oblique waves scatter at other frequencies, up to 354 cm⁻¹, and are left out of the lines, the total and the shares."]}, "run_times": {"this_property": ["r²SCAN DFPT Γ-point phonons, permittivity and Born charges with their ground state (18 atoms, 36 k-points, further k-points of its own for the field's response): 92 s on 16 vCPUs (AMD EPYC).", "r²SCAN DFPT Γ-point phonons with their ground state (18 atoms, 144 k-points): 2.6 min on 16 vCPUs (AMD EPYC).", "r²SCAN DFPT Raman tensors and χ⁽²⁾ with their ground state (18 atoms, 3×3×3 k-mesh, 4×4×4 k-mesh for the density and further k-points of its own for the field's response): 3.0 min on 16 vCPUs (AMD EPYC).", "Together these used 1.9 vCPU-hours."]}}